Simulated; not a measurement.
{"formula": "Ca3Pt2Bi3", "space_group": "Cmcm", "property": "electric field gradients and quadrupole couplings", "method": {"name": "r²SCAN+rVV10", "program": "dft", "known_error": "These runs use's own PAW data, which differ from the ground state's."}, "notes": ["Spin–orbit coupling is left out, which can move the gradients at and beside Pt and Bi. In our tests it moved some heavy elements' by next to nothing, and Bi's in Bi₂Se₃ by over half.", "We haven't compared a gradient at Pt with measurement, so the known error doesn't cover it."], "caution": "Some of these results are doubtful; see the notes after them.", "structure": {"cell": {"a": 4.678, "b": 11.234, "c": 15.683}, "sites": [["Ca", "4c", 0, 0.1418, 0.25], ["Ca", "8f", 0, 0.4173, 0.1117], ["Pt", "8f", 0, 0.305, 0.6092], ["Bi", "4c", 0, 0.8467, 0.25], ["Bi", "8f", 0, 0.1316, 0.0321]], "relaxed_in": "r²SCAN+rVV10", "starting_structure": "a calculated one from the Alexandria database"}, "values": {"sites": {"Ca1": {"Vzz_1e21_V_per_m2": 1.65, "asymmetry": 0.34, "isotope": "43Ca", "quadrupole_coupling_size_MHz": 1.63, "highest_NQR_line_MHz": 0.346}, "Ca2": {"Vzz_1e21_V_per_m2": -1.63, "asymmetry": 0.24, "isotope": "43Ca", "quadrupole_coupling_size_MHz": 1.61, "highest_NQR_line_MHz": 0.343}, "Pt": {"Vzz_1e21_V_per_m2": 13.5, "asymmetry": 0.33}, "Bi1": {"Vzz_1e21_V_per_m2": -25.1, "asymmetry": 0.86, "Vzz_axis": "along a", "isotope": "209Bi", "quadrupole_coupling_size_MHz": 256, "highest_NQR_line_MHz": 40.0}, "Bi2": {"Vzz_1e21_V_per_m2": 50.2, "asymmetry": 0.28, "Vzz_axis": "along b", "isotope": "209Bi", "quadrupole_coupling_size_MHz": 512, "highest_NQR_line_MHz": 84.8}}}, "ground_state": {"method": "r²SCAN+rVV10", "program": "dft", "energy_above_hull_meV_per_atom": 36, "magnetic_order": "none"}, "notes_on_the_results": {"notes": ["The gradients are for atoms at rest. Vzz is the tensor's principal value of largest size. A coupling is the size of eQVzz/h, for the isotope's tabulated quadrupole moment Q (Stone, IAEA, INDC(NDS)-0833, 2021, and for Bi arXiv:2503.19488). A site's number counts its element's sites in the structure's order.", "By Löwdin's projections in the DFT code, Bi1's p orbital along the axis of Vzz holds 1.39 electrons, and the two across it 1.28 each on average; Bi2's p orbital along the axis of Vzz holds 1.02 electrons, and the two across it 1.26 each on average. These counts move charge from anions to cations, so they compare only between sites with like neighbours, and to about 0.03 electron. In our tests such counts followed large changes of a gradient, but not always those of about 10%.", "The gradient at Pt is what is left of large parts that cancel.", "At Ca1, Ca2 and Pt, a coarser mesh of k-points may change the gradient by up to a quarter, or by 0.04 × 10²¹ V/m² where it is small.", "Where the asymmetry is near 1, Vzz's sign and axis say little."]}, "run_times": {"this_property": ["r²SCAN+rVV10 single point with electric field gradients (16 atoms, 480 k-points): 2.2 min on 4 vCPUs (Intel Xeon).", "r²SCAN+rVV10 single point with electric field gradients on a coarser k-mesh as a check (16 atoms, 288 k-points): 2.1 min on 4 vCPUs (Intel Xeon).", "r²SCAN+rVV10 single point (16 atoms, 288 k-points): 31 s on 16 vCPUs (AMD EPYC).", "Together these used 26 vCPU-minutes."]}}